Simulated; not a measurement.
{"formula": "KMgH9C2O10", "space_group": "P-1", "property": "orbital make-up of the electronic states", "method": {"name": "r²SCAN, with Löwdin's projections of the states", "program": "our DFT code", "known_error": "In our tests on 61 crystals, our DFT code and VASP agreed within 0.05 eV on a centre and 1 point on a share nine times in ten, but another choice of orbitals often changes a share by 10 to 60% of itself, and typically moves a centre by 0.1 eV, or by 0.3 for an early metal's d and 0.7 for a metal's p."}, "notes": ["Our DFT code projects the states on free atoms' orbitals, made orthogonal by Löwdin's method, and our own script averages over energy, so counts and shares are approximate.", "A shell's centre is the mean energy of the middle 80% of its filled states, over all its element's atoms, and its marks are the means around their 10% and 90% points. Its count includes its share of the bonds, so a formally empty shell has one too.", "What a shell has below the lowest energy that is counted, as in the 2s bands of N, O and F, is left out, so its count can be short.", "Energies are from the valence-band top, and states are counted down to −12 eV, or −17 for K 3p. A shell may have gaps between its marks, so its centre is a mean and needn't be a level. Weight in a distant band can pull a mark far out, and the centre too.", "The shares of the highest filled and the lowest empty state are means over any states that are degenerate with them. Those within 0.3 eV can differ, since a flatter band nearby can outweigh that state.", "The remaining notes are on the crystal's structure and ground state.", "The gap in r²SCAN is typically 20 to 30% too narrow, by our tests."], "caution": "Some of these results are doubtful; see the notes after them.", "values": {"filled_shells": {"K 3p": {"electrons_per_atom": 6.0, "centre_eV": -11.36, "lower_mark_eV": -11.5, "upper_mark_eV": -11.3}, "H 1s": {"electrons_per_atom": 0.4, "centre_eV": -7.15, "lower_mark_eV": -8.7, "upper_mark_eV": -4.0}, "C 2p": {"electrons_per_atom": 1.4, "centre_eV": -5.55, "lower_mark_eV": -7.2, "upper_mark_eV": -4.5}, "O 2p": {"electrons_per_atom": 4.9, "centre_eV": -3.34, "lower_mark_eV": -7.5, "upper_mark_eV": -0.7}}, "shares_within_0.3_eV_of_the_valence_band_top_percent": {"O 2p": 99, "H 1s": 1, "the rest": 1}, "shares_within_0.3_eV_of_the_conduction_band_bottom_percent": {"H 1s": 20, "O 2p": 3, "C 2p": 2, "the rest": 76}, "shares_of_the_highest_filled_state_percent": {"O 2p": 99, "the rest": 1}, "shares_of_the_lowest_empty_state_percent": {"H 1s": 19, "O 2p": 1, "C 2p": 1, "the rest": 79}}, "structure": {"cell": {"a": 5.305, "b": 6.669, "c": 6.985, "alpha": 116.32, "beta": 90.55, "gamma": 107.5}, "sites": [["K", "1a", 0, 0, 0], ["Mg", "1h", 0.5, 0.5, 0.5], ["H", "1c", 0, 0.5, 0], ["H", "2i", 0.0034, 0.668, 0.4256], ["H", "2i", 0.195, 0.2061, 0.5991], ["H", "2i", 0.3639, 0.7472, 0.8734], ["H", "2i", 0.4245, 0.9176, 0.7609], ["C", "2i", 0.3722, 0.6938, 0.2024], ["O", "2i", 0.1374, 0.2714, 0.51], ["O", "2i", 0.1983, 0.6721, 0.0524], ["O", "2i", 0.2927, 0.5681, 0.2986], ["O", "2i", 0.3919, 0.1597, 0.7564], ["O", "2i", 0.4629, 0.7847, 0.7682]], "relaxed_in": "r²SCAN", "starting_structure": "a calculated one from the Materials Project"}, "ground_state": {"method": "r²SCAN", "program": "our DFT code", "energy_above_hull_meV_per_atom": 1, "magnetic_order": "none"}, "notes_on_the_results": {"notes": ["The highest energy at which K 3p holds most of the states is −11.28 eV, and the next band begins 2.10 eV above that.", "The rest of the states lies in shells that aren't named, such as most elements' outer s, or in no orbital, as between the atoms. At the conduction-band bottom it is so large that the named shells are a poor description. Most metals' empty p shells aren't projected on, so their neighbours' counts and shares take in part of that weight."]}, "run_times": {"this_property": ["Our DFT code, r²SCAN single point with density of states (23 atoms, 100 k-points, 990-point k-mesh for the density of states): 36 s on 16 vCPUs (AMD EPYC)."]}}